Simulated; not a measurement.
{"formula": "Y4SnSb2Se", "space_group": "P2/m", "property": "Mössbauer parameters", "of": {"nucleus": "121Sb"}, "method": {"name": "r²SCAN+rVV10", "program": "dft", "known_error": "In our tests its isomer shifts missed 16 measured ones by 0.5 mm/s on average, and its quadrupole couplings missed 83 measured ones of various elements, three of them Sb's, by 10% in the median."}, "notes": ["The parameters are for atoms at rest. Velocities are for the γ ray of 37.13 keV. The coupling is eQVzz, for the ground level's tabulated quadrupole moment Q of −543 mb (Stone, IAEA, INDC(NDS)-0833, 2021). A site's number counts its element's sites in the structure's order.", "The isomer shift is against InSb, from the density at the nucleus by a straight line that is fitted to the measured shifts of 16 sites. In our tests that line put InSb itself at +0.47 mm/s, and not at zero. How well it ranks similar crystals hasn't been tested.", "Spin–orbit coupling is left out, which can move the gradients at and beside Sn and Sb. In our tests it moved some heavy elements' by next to nothing, and Bi's in Bi₂Se₃ by over half."], "caution": "Some of these results are doubtful; see the notes after them.", "values": {"sites": {"Sb1": {"isomer_shift_mm_per_s": 1.52, "quadrupole_coupling_mm_per_s": -0.59, "Vzz_1e21_V_per_m2": 1.34, "asymmetry": 0.02, "Vzz_axis": "at 45° to its shortest bond (to Y)"}, "Sb2": {"isomer_shift_mm_per_s": 1.46, "quadrupole_coupling_mm_per_s": -0.99, "Vzz_1e21_V_per_m2": 2.25, "asymmetry": 0.68, "Vzz_axis": "along a"}}, "mean_isomer_shift_mm_per_s": 1.49}, "structure": {"cell": {"a": 7.46, "b": 4.302, "c": 7.473, "beta": 109.31}, "sites": [["Y", "2m", 0.2451, 0, 0.7492], ["Y", "2n", 0.2454, 0.5, 0.2511], ["Sn", "1a", 0, 0, 0], ["Sb", "1e", 0.5, 0.5, 0], ["Sb", "1g", 0.5, 0, 0.5], ["Se", "1f", 0, 0.5, 0.5]], "relaxed_in": "r²SCAN+rVV10", "starting_structure": "a calculated one from the Alexandria database"}, "ground_state": {"method": "r²SCAN+rVV10", "program": "dft", "energy_above_hull_meV_per_atom": 21, "magnetic_order": "none"}, "notes_on_the_results": {"notes": ["At Sb1, a coarser mesh of k-points changes the quadrupole coupling by 0.04 mm/s.", "By Löwdin's projections, Sb1's valence shell holds 1.52 s and 3.99 p electrons, of which the p orbital along the axis of Vzz holds 1.34 electrons, and the two across it 1.33 each on average; Sb2's valence shell holds 1.52 s and 3.98 p electrons, of which the p orbital along the axis of Vzz holds 1.33 electrons, and the two across it 1.32 each on average. These counts move charge from anions to cations, so they compare only between sites with like neighbours, and to about 0.03 electron. In our tests an imbalance of under 0.2 electron followed the gradient poorly. In a few test crystals an s electron was worth about −19 mm/s of shift, and a p electron +1."]}, "run_times": {"this_property": ["r²SCAN+rVV10 single point with electric field gradients, 2 runs (8 atoms): 20 s (864 k-points) and 37 s (1,760 k-points) on 16 vCPUs (AMD EPYC).", "r²SCAN+rVV10 single point (8 atoms, 384 k-points): 15 s on 16 vCPUs (AMD EPYC).", "Together these used 19 vCPU-minutes."]}}